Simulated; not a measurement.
{"formula": "LaSn4", "space_group": "Imma", "property": "optical response and colour of a metal", "method": {"name": "r²SCAN", "program": "dft", "known_error": "In our tests on 21 metals, its reflectance near 633 nm missed the measured one by 4 percentage points in the median, but by 19 to 28 in copper, TiN and AuAl₂, and in an earlier test by 38 in VN."}, "notes": ["The spectrum is that of independent particles, without local fields or spin–orbit coupling. The free electrons' damping isn't calculated, but taken as 0.1 eV. The transitions between bands are smeared by 0.1 eV, and their lifetimes, which would smooth peaks and dips, are left out.", "A reflectance is a flat surface's at normal incidence, and the colour is that of its mirror reflection in daylight. They and ε are means over polarisations. The film is free-standing and has that mean ε, and the sunlight is AM1.5G. The sphere is far smaller than the wavelength, and a value for a range is a mean over photon energy.", "r²SCAN misplaces the f levels of La, so the transitions from or to them are unreliable.", "The lowest plasmon is taken as the first energy at which ε₁ rises through zero with an ε₂ under 2, or under 5 if that zero is sharp. The strongest peak of energy loss can lie far higher. Over 8 eV ε₁ often grazes zero, so the plasmon can be many eV wide, and another zero could have counted. Its energy hasn't been tested against measurement.", "The remaining notes are on the crystal's structure and ground state.", "r²SCAN puts grey tin, the reference for Sn, about 0.1 eV per atom too far below white tin, the metal (against the real difference in Mehl et al., arXiv:2010.07168). So a metal's formation energy can be about 0.1 eV too high for each Sn atom, as our fit to measured intermetallics also finds, with a wide scatter. That changes its energy above the hull only where elemental Sn is a competing phase."], "structure": {"cell": {"a": 4.684, "b": 6.706, "c": 17.889}, "sites": [["La", "4e", 0, 0.25, 0.4006], ["Sn", "4a", 0, 0, 0], ["Sn", "4e", 0, 0.25, 0.5944], ["Sn", "8h", 0, 0.0281, 0.8065]], "relaxed_in": "r²SCAN", "starting_structure": "a calculated one from the Alexandria database"}, "values": {"unscreened_plasma_energy_of_free_electrons_eV": 4.43, "least_unscreened_plasma_energy_over_polarisations_eV": 4.27, "polarisation_of_plasmon_and_onset": "none, as they are those of the mean ε", "lowest_plasmon_eV": 13.32, "interband_onset_eV": null, "reflectance_percent": {"450 nm": 67, "550 nm": 70, "633 nm": 72, "650 nm": 73}, "permittivity_at_633_nm": {"ε1": -17, "ε2": 23}, "interband_ε2": {"0.5 eV": 156, "0.75 eV": 97, "1 eV": 68, "1.25 eV": 47, "1.5 eV": 34, "2 eV": 22, "3 eV": 13, "5 eV": 5.8}, "plasmonic_quality_−ε1/ε2_at_633_nm": 0.74, "colour_CIELAB": {"L*": 87, "a*": 1, "b*": 2, "C*": 3}, "sunlight_absorbed_by_an_opaque_piece_percent": 26, "daylight_through_a_10_nm_film_percent": 19, "width_of_hyperbolic_range_eV": 0.0, "absorption_of_a_small_sphere_in_water_um2_per_um3": {"400 to 700 nm": 12, "700 to 1350 nm": 2.6}, "mean_interband_ε2_from_800_to_2500_nm": 73}, "ground_state": {"method": "r²SCAN", "program": "dft", "energy_above_hull_meV_per_atom": 61, "magnetic_order": "none"}, "notes_on_the_results": {"notes": ["The free electrons' plasma energy is 4.43 eV (4.7 along a, 4.3 along b and 4.3 along c). With the transitions between bands, the lowest plasmon lies at 13.32 eV, where the mean ε₁ rises through zero and ε₂, with the free electrons' part, is 0.20.", "The mean ε₂ of the transitions between bands is already over 1 at 0.3 eV, the lowest energy that is looked at, so no onset is given. A clear window, in which it stays under 1 just above the plasmon, is looked for only where the plasmon lies under 5 eV.", "At 633 nm, by axis, ε is −19 + 23i along a, −8.8 + 25i along b and −22 + 20i along c. Depending on the polarisation, it reflects 74% along a, 65% along b and 78% along c, a contrast of 13 points.", "The absorption of a small sphere of it in water has no strong, clear peak between 0.5 and 5 eV, but rises to 77 μm² per μm³ by 5 eV. The sphere's plasmon needs ε₁ near −3.5 and a small ε₂."]}, "run_times": {"this_property": ["r²SCAN single point with independent-particle optics (10 atoms, 240 k-points, 120-point k-mesh for the optics, 170 bands, k·p interpolation between the k-points): 2.2 min on 4 vCPUs (AMD EPYC)."]}}